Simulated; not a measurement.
{"formula": "Ba(ClO3)2·H2O", "space_group": "C2/c", "property": "point defect", "of": {"defect": "K on Ba's site"}, "method": {"name": "DD-RSH-CAM supercell at one k-point, with the atoms held where r²SCAN left them after a search in PBEsol, and corrected for its size", "program": "VASP 6.6.1, with our DFT code for the band gap and the permittivities, and pydefect 0.10.1 for the correction", "known_error": "Four deep acceptors' levels were 0.4 to 1.2 eV deeper than measured."}, "notes": ["Charges from +1 to −1 were calculated, in a supercell of 96 atoms whose images lie 11.9 Å apart. There, at one mean-value k-point, away from Γ, VASP relaxed ten defect structures with PBEsol, and then, with r²SCAN, the best at each charge that the defect held. A relaxation stops, often at its first step in the second functional, once it is predicted to gain under 4 meV more in the first or 8 meV in the second, and that gain is counted. One that runs out of steps may have up to 50 meV left. The size correction (after Kumagai and Oba) uses a static permittivity of 6.2 to 7.9 by axis.", "The remaining notes are on the crystal's structure and ground state.", "The gap in r²SCAN is typically 20 to 30% too narrow, by our tests."], "caution": "Some of these results are doubtful; see the notes after them.", "values": {"stable_charges": null, "transition_levels": null}, "structure": {"cell": {"a": 12.572, "b": 7.858, "c": 8.922, "beta": 131.6}, "sites": [["Ba", "4e", 0, 0.1441, 0.25], ["H", "8f", 0.0419, 0.2715, 0.8651], ["Cl", "8f", 0.1953, 0.4755, 0.6928], ["O", "4e", 0, 0.8008, 0.25], ["O", "8f", 0.1153, 0.3605, 0.1191], ["O", "8f", 0.1523, 0.0174, 0.6364], ["O", "8f", 0.191, 0.4106, 0.5306]], "relaxed_in": "r²SCAN", "starting_structure": "a measured one from the Crystallography Open Database"}, "ground_state": {"method": "r²SCAN", "program": "our DFT code", "energy_above_hull_meV_per_atom": 97, "magnetic_order": "none"}, "notes_on_the_results": {"notes": ["VASP then ran DD-RSH-CAM on three of the defect's structures and on the perfect cell, with the atoms held. Those are the states that were stable in r²SCAN or might become so, and the hybrid hasn't tested any other charge. The valence-band top is the perfect cell's highest level, moved by r²SCAN's step from its k-point to the true top, and the gap of 10.0 eV is DD-RSH-CAM's by our DFT code. DD-RSH-CAM's share of exact exchange falls from 100% at short range to 39% at long range, which is the inverse of the crystal's electronic permittivity, and is half way between at 0.3 Å.", "Its levels in DD-RSH-CAM aren't settled, since not every run finished soundly.", "Counting from the valence-band top, the study from r²SCAN's energies, in HSE06's gap of 7.1 eV, has (0/−1) at 1.77 eV. That puts (0/−1) 5.33 eV below HSE06's conduction-band bottom. That study's energy at a charge of 0 isn't plain r²SCAN's, whose self-interaction tends to spread a carrier. The trapped hole's energy is taken from its orbital, as calculated in the same structure without that carrier.", "These further numbers aren't settled. By DD-RSH-CAM's own states, at 0 and −1, (0/−1) lies 2.16 eV above the valence-band top."]}, "run_times": {"this_property": ["Our DFT code, r²SCAN DFPT permittivity and Born charges with their ground state (24 atoms, 3×3×3 k-mesh, further k-points of its own for the field's response): 13 s on 16 vCPUs (AMD EPYC).", "Our DFT code, RPA@r²SCAN dielectric matrix at one q-point with its ground state (24 atoms, 2 k-points, 1,375 empty bands, 150 eV screening cutoff): 58 s on 16 vCPUs (Intel Xeon).", "Our DFT code, DD-RSH-CAM single point (24 atoms, 16 k-points): 33 s on 16 vCPUs (AMD EPYC).", "Our DFT code, DD-RSH-CAM's screened stand-in single point with band energies (24 atoms, 16 k-points, bands at 4 k-points): 2.2 min on 16 vCPUs (Intel Xeon).", "Our DFT code, r²SCAN single point (24 atoms, 3×3×3 k-mesh): 10 s on 4 vCPUs (Intel Xeon).", "Our DFT code, HSE06 single point with band energies (24 atoms, 16 k-points, bands at 4 k-points): 65 s on 16 vCPUs (AMD EPYC).", "Our DFT code, r²SCAN single point with band energies (24 atoms, 60 k-points, bands at 4 k-points): 9 s on 16 vCPUs (Intel Xeon).", "Our DFT code, r²SCAN DFPT Γ-point phonons, permittivity and Born charges with their ground state (24 atoms, 3×3×3 k-mesh, further k-points of its own for the field's response): 28 s on 16 vCPUs (AMD EPYC).", "pydefect, finite-size charge corrections, 17 runs: 2 to 3 s each on 4 vCPUs, summing to 43 s.", "Its runs, timed or not, include those on the perfect crystal, and the semilocal search for the defect's structures."]}}